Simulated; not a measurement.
{"formula": "Ba4Ta2O9", "space_group": "P6_3/m", "property": "point defect", "of": {"defect": "F on O's site", "site": ["O", "6h", 0.4738, 0.046, 0.25]}, "method": {"name": "r²SCAN supercell at one k-point, searched from several starting structures in PBEsol, corrected for its size, and set against HSE06's band edges", "program": "VASP 6.6.1, with our DFT code for the band edges and the permittivity, and pydefect 0.10.1 for the correction", "known_error": "Twenty donors' levels were 0.15 eV from measured ones on average, but the seven deeper than 0.1 eV were 0.4 off and the worst 1.4; formation energies were 0.5 eV off for Schottky and Frenkel pairs, nearly all in halides, and a like calculation of neutral oxygen vacancies was 0.8 eV off."}, "notes": ["Charges from +1 to −1 were calculated, in a supercell of 90 atoms whose images lie 10.6 Å apart. There, at one mean-value k-point, away from Γ, VASP relaxed eleven defect structures with PBEsol, and then, with r²SCAN, the best at each charge that the defect held. A relaxation stops, often at its first step in the second functional, once it is predicted to gain under 4 meV more in the first or 8 meV in the second, and that gain is counted. One that runs out of steps may have up to 50 meV left. The size correction (after Kumagai and Oba) uses a static permittivity of 13.6 to 18.7 by axis. Of two sites it is on the one that is lowest at a charge of +1, by 0.03 eV in PBEsol. Its other charges were started only there, and on another site its levels may differ.", "Only the nearest neighbours are listed, so longer bonds may be left out. In such a compound of Ta, HSE06's gap may be too wide as well as too narrow, and the levels' depths err with it. The edges' error also passes into the formation energies of charged states, and of those with a shallow or localised carrier.", "The remaining notes are on the crystal's structure and ground state.", "In a wide-gap oxide of Ti, V, Nb, Ta, Mo or W, the gap in r²SCAN is typically 0 to 15% below the measured edge of absorption, by our tests."], "caution": "Some of these results are doubtful; see the notes after them.", "values": {"host_band_gap_eV": 5.59, "stable_charges": [1, 0, -1], "transition_levels": [{"charges": "+1/0", "above_valence_band_eV": 4.43, "below_conduction_band_eV": 1.16, "kind": "electron localised at the defect"}, {"charges": "0/-1", "above_valence_band_eV": null, "below_conduction_band_eV": null}], "formation_energy_with_fermi_level_at_valence_band_top_eV": {"+1": -3.15, "0": 1.28, "-1": 6.62}, "formation_energy_with_fermi_level_in_mid_gap_eV": -0.35, "growth_for_these_energies": {"favours_the_defect": "most", "chemical_potentials_from_elements_at_0_K_eV": {"F": -5.9, "O": -5.06}, "in_equilibrium_with": ["elemental Ta", "solid Ba₅Ta₄O₁₅ from the Materials Project", "solid BaF₂ from the Materials Project"]}, "unpaired_electrons": {"+1": 0, "0": 1, "-1": 0}, "capture_of_a_carrier": {"charge_before": 0, "captures": "hole", "zero_phonon_line_eV": 4.43, "relaxation_energy_eV": 1.46, "mean_phonon_energy_meV": 56, "huang_rhys_factor": 25.9, "classical_barrier_to_nonradiative_capture_eV": 1.51, "emission_peak_if_radiative_eV": 2.97, "emission_width_at_300_K_eV": 0.76}}, "structure": {"cell": {"a": 6.095, "c": 16.528}, "sites": [["Ba", "2a", 0, 0, 0.25], ["Ba", "2b", 0, 0, 0], ["Ba", "4f", "1/3", "2/3", 0.1336], ["Ta", "4f", "1/3", "2/3", 0.6596], ["O", "6h", 0.4738, 0.046, 0.25], ["O", "12i", 0.1089, 0.3562, 0.6084]], "relaxed_in": "r²SCAN", "starting_structure": "a calculated one from the Materials Project"}, "ground_state": {"method": "r²SCAN", "program": "our DFT code", "energy_above_hull_meV_per_atom": 0, "magnetic_order": "none"}, "notes_on_the_results": {"notes": ["Aligned by the mean electrostatic potential, HSE06's valence-band top lies 0.73 eV below r²SCAN's, and its conduction-band bottom 0.30 eV above r²SCAN's, whose gap is 4.55 eV with the supercell's settings. These values leave out spin–orbit coupling, which hardly changes the ground state's gap. Unless it is said below, a deep level stays put while those edges move, so its depth changes by that edge's shift.", "At the level (+1/0) the electron is localised on a pair of Ta that were 3.09 Å apart. Its energy is taken from the orbital that it fills, in the distorted cell with that orbital empty, since r²SCAN would spread it out, and moves with the conduction-band bottom from r²SCAN to HSE06. The level (0/−1) isn't settled, since if the localised electron comes out too deep, it comes out too near the conduction band. The crossing (+1/−1) doesn't depend on that, and lies 4.89 eV above the valence-band top.", "At a charge of +1, it has 2 Ta at 2.41 Å, 3 Ba at 2.75 to 2.78 Å and 6 O at 2.75 to 2.88 Å, where O had 2 Ta at 2.15 Å, 6 O at 2.68 to 2.89 Å and 3 Ba at 2.76 to 2.79 Å. At a charge of −1, it has 2 Ta at 2.38 to 2.86 Å, 3 Ba at 2.58 to 2.70 Å and 4 O at 2.69 to 2.88 Å, where O had 2 Ta at 2.15 Å, 3 Ba at 2.76 to 2.79 Å and 4 O at 2.80 to 2.89 Å, and lies 0.5 Å off the site. At a charge of 0 the defect has the localised electron. It is shared by two Ta, which close from 3.09 to 2.87 Å and hold 32% of its orbital each.", "At a charge of 0 the defect can capture a hole from the valence-band top, which frees 4.43 eV. The atoms then move, by 3.8 amu^½ Å in mass-weighted distance, and give 1.46 eV to phonons, so the emission peaks at 2.97 eV. Of that relaxation, 0.27 eV is the correction for the cell's size, mostly for the ions' polarisation beyond it. The motion and its forces are only those within the cell. By the forces that set off that motion, the phonons' mean energy is 56 meV, and so the Huang–Rhys factor is 26. That makes the band 0.68 eV wide at half its height in the cold, and 0.76 eV at 300 K. The two states' parabolas cross 1.5 eV up, which is the classical barrier to capture without light. Any error in HSE06's gap passes into these energies. Stiff modes rule the phonons' mean energy, so the Huang–Rhys factor is a lower bound. The hole is taken from its band's edge, though by this method it first traps itself in this crystal, by 0.89 eV, which would lower the zero-phonon line by as much. In our tests in GaN, this method's emission peaks were 0.15 to 0.9 eV too low.", "By this method an electron also traps itself in the perfect crystal, by 0.61 eV, so no more than the rest of its depth binds it to the defect.", "These numbers aren't settled, and are only for information. Counted from the valence-band top, the runs put the level (0/−1) at 5.34 eV.", "F₂ and O₂ are taken as no richer than at 1000 K and 1 bar, and all else is at 0 K. With the Fermi level less than 3.15 eV above the valence-band top its energy is below zero, so it would form until it had pushed the Fermi level back.", "The remaining notes are on the crystal's structure and ground state.", "The crystal's relaxation began in space group P2_1/c with 60 atoms in the primitive cell, and ended within 0.03 Å of the higher symmetry of space group P6_3/m."]}, "run_times": {"this_property": ["Our DFT code, HSE06 single point with band energies (30 atoms, 18 k-points, bands at 1 k-point): 2.2 min on 16 vCPUs (AMD EPYC).", "Our DFT code, r²SCAN single point with band energies (30 atoms, 50 k-points, bands at 4 k-points): 20 s on 4 vCPUs (AMD EPYC).", "Our DFT code, r²SCAN DFPT Γ-point phonons, permittivity and Born charges with their ground state (30 atoms, 32 k-points, further k-points of its own for the field's response): 2.1 min on 16 vCPUs (AMD EPYC).", "pydefect, finite-size charge corrections, 16 runs: 2 to 4 s each on 4 vCPUs (AMD EPYC), summing to 45 s.", "Its runs, timed or not, include those on the perfect crystal, and any on an element, but not those behind its hull of competing phases."]}}